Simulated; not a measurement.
{"formula": "ZnInGaSe4", "space_group": "I-4", "property": "Seebeck coefficient against doping and temperature", "of": {"carriers": "electrons"}, "method": {"name": "Boltzmann equation at a constant relaxation time, on HSE06's bands with spin–orbit coupling, as our own script fitted them to its levels and r²SCAN's", "program": "The DFT code and BoltzTraP2 26.3.1", "known_error": "In our only tests with gaps over 1 eV in r²SCAN, on three oxides and TiCoSb, whose gaps reach 2.2 eV, it fell short of all 14 measured coefficients, typically by a third."}, "notes": ["BoltzTraP2 interpolated the bands from 201 k-points that symmetry leaves distinct, and misses further points near the edges by about 1 meV.", "Each mass is that of one parabolic band with as many electrons and the same conductivity or Seebeck coefficient.", "The values without an axis are for grains of all orientations side by side.", "While one sign of carrier conducts, the coefficient depends on how the relaxation time changes with energy, and not on its length. The second set of values has scattering in proportion to the density of states, which in doped crystals missed measurements by more, nearly always falling short, and sometimes had the wrong sign.", "The highest power factor is sought among the dopings of 10¹⁷ to 10²¹ per cm³ that give the coefficient the carriers' own sign, and leave the Fermi level within 0.5 eV of the gap.", "Doping only moves the Fermi level in the static crystal's bands, which is crude at 10²¹ per cm³. Phonon drag and polarons are left out, and whether the crystal can be so doped or so heated isn't calculated.", "The remaining notes are on the crystal's structure and ground state.", "The gap in r²SCAN+rVV10 is typically 20 to 30% too narrow, by our tests."], "caution": "Some of these results are doubtful; see the notes after them.", "structure": {"cell": {"a": 5.556, "c": 11.401}, "sites": [["Zn", "2a", 0, 0, 0], ["In", "2c", 0, 0.5, 0.25], ["Ga", "2b", 0, 0, 0.5], ["Se", "8g", 0.2193, 0.2733, 0.6261]], "relaxed_in": "r²SCAN+rVV10", "starting_structure": "a calculated one, made by putting other elements into a structure from the Materials Project or the Crystallography Open Database and relaxing it with the learned potential PET-OMat"}, "values": {"net_doping_per_cm3": [1e+18, 1e+19, 1e+20, 1e+21], "seebeck_coefficient_microvolt_per_K": {"300 K": [-258, -97, -26, null], "600 K": [-349, -167, -52, null], "900 K": [-406, -217, -80, null]}, "seebeck_coefficient_with_scattering_by_density_of_states_microvolt_per_K": {"300 K": [-208, -61, -5, null], "600 K": [-293, -116, -12, null], "900 K": [-344, -157, -22, null]}, "seebeck_coefficient_by_axis_microvolt_per_K": {"a": {"300 K": [-259, -98, -26, null], "600 K": [-350, -167, -53, null], "900 K": [-407, -218, -83, null]}, "c": {"300 K": [-258, -97, -25, null], "600 K": [-348, -165, -49, null], "900 K": [-403, -214, -74, null]}}, "conductivity_over_relaxation_time_1e18_per_ohm_m_s": {"300 K": [0.17, 1.6, 11, null], "600 K": [0.16, 1.5, 11, null], "900 K": [0.14, 1.4, 11, null]}, "conductivity_over_relaxation_time_by_axis_1e18_per_ohm_m_s": {"a": {"300 K": [0.18, 1.7, 12, null], "600 K": [0.16, 1.6, 12, null], "900 K": [0.15, 1.5, 11, null]}, "c": {"300 K": [0.15, 1.4, 9.9, null], "600 K": [0.14, 1.3, 9.6, null], "900 K": [0.13, 1.2, 9.1, null]}}, "fermi_level_above_the_conduction_band_bottom_eV": {"300 K": [-0.01, 0.1, 0.4, null], "600 K": [-0.08, 0.07, 0.39, null], "900 K": [-0.17, 0.03, 0.37, null]}, "conductivity_mass_in_electron_masses": {"300 K": [0.17, 0.18, 0.25, null], "600 K": [0.18, 0.19, 0.26, null], "900 K": [0.19, 0.2, 0.27, null]}, "seebeck_mass_in_electron_masses": {"300 K": [0.16, 0.16, 0.19, null], "600 K": [0.16, 0.17, 0.19, null], "900 K": [0.17, 0.17, 0.2, null]}, "highest_power_factor_over_relaxation_time_1e10_W_per_m_K2_s": {"300 K": 1.6, "600 K": 4.3, "900 K": 7.6}, "doping_at_that_power_factor_per_cm3": {"300 K": 5e+18, "600 K": 2e+19, "900 K": 3e+19}, "seebeck_coefficient_at_that_power_factor_microvolt_per_K": {"300 K": -133, "600 K": -138, "900 K": -139}, "gap_of_these_bands_eV": 2.04}, "ground_state": {"method": "r²SCAN+rVV10", "program": "dft", "energy_above_hull_meV_per_atom": 3, "magnetic_order": "none"}, "notes_on_the_results": {"notes": ["The bands are r²SCAN's, corrected by a fit to HSE06's own levels at 37 k-points. Near the edges the fit misses a point that is left out of it by about 1 meV, on average.", "The bands have a gap of 2.04 eV, against a gap of 1.62 eV in r²SCAN with spin–orbit coupling.", "Within 0.3 eV of their bottom, the conduction bands have minima at Γ (one valley).", "A null Seebeck coefficient at one doping is where the Fermi level would lie over 0.5 eV beyond the gap, which wasn't calculated."]}, "run_times": {"this_property": ["r²SCAN single point, 2 runs (7 atoms): 7 s (4×4×4 k-mesh) and 13 s (245 k-points) on 4 vCPUs (AMD EPYC).", "r²SCAN single point with band energies, 2 runs (7 atoms, 4×4×4 k-mesh): 8 s (bands at 3 k-points) and 13 s (bands at 49 k-points) on 4 vCPUs (AMD EPYC).", "r²SCAN+SOC single point with band energies, 3 runs (7 atoms, 4×4×4 k-mesh): from 15 s (bands at 86 k-points) to 40 s (bands at 112 k-points) on 16 vCPUs, summing to 77 s.", "r²SCAN+SOC single point with band energies, 2 runs (7 atoms, 4×4×4 k-mesh): 21 s (bands at 3 k-points) and 28 s (bands at 6 k-points) on 4 vCPUs (Intel Xeon).", "Gaussian-process model of a hybrid's correction to the bands, 3 runs: 1 s each on 4 vCPUs (AMD EPYC), summing to 3 s.", "HSE06+SOC single point with band energies, 2 runs (7 atoms, 3×3×3 k-mesh, light settings): 2.6 min (bands at 13 k-points) and 2.8 min (bands at 18 k-points) on 16 vCPUs (Intel Xeon).", "BoltzTraP2, band interpolation and Boltzmann transport (7 atoms, 10 bands, 201 irreducible k-points): 11 s on 4 vCPUs (AMD EPYC).", "BoltzTraP2, band interpolation and search for valleys (7 atoms, 10 bands, 201 irreducible k-points): 8 s on 4 vCPUs (AMD EPYC).", "Together these used 1.9 vCPU-hours."]}}